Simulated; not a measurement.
{"series": "Loss of OH from Sn(OH)ₙ as a radical, in the gas", "what_changes": "the number of ligands, n", "about": "These values are gathered from the members' own records, and the series may have further members that aren't given here. A pair of members is compared in the methods that have both. The methods disagree on it if two put it in opposite orders, each by more than any stated margin, and it's otherwise too close to tell if one is within that margin. Signs are counted likewise. A percentage is null where the mean size is within the margin. Agreement between methods doesn't show that they're right.", "quantities": [{"quantity": "the reaction's enthalpy at 298 K, in kJ/mol", "methods_and_checks": ["Single points, in Gaussian bases, on PBE0-D3(BJ) structures, with shared vibrational and spin–orbit terms. CCSD(T) is in a triple-zeta basis, with MP2's correction to quadruple zeta. A member may never have been made. The check that follows covers only the members that are marked as within it. On 36 measured main-group bond enthalpies (nearly all to H, halogens or alkyls, and none of them to Ga or In), ωB97M-V is off by a mean of 10 kJ/mol (3.1%), and passes the marks that were set beforehand."], "members": [{"member": "Sn(OH)4", "ωB97M-V": 368.4, "PBE0-D3(BJ)": 354.4, "r²SCAN-D4": 350.7, "ωB97M(2)": 377.0, "CCSD(T)": 377.7}, {"member": "Sn(OH)3", "ωB97M-V": 174.8, "PBE0-D3(BJ)": 176.3, "r²SCAN-D4": 186.3, "ωB97M(2)": 174.3, "CCSD(T)": 165.7}, {"member": "Sn(OH)2", "ωB97M-V": 399.9, "PBE0-D3(BJ)": 389.8, "r²SCAN-D4": 396.4, "ωB97M(2)": 406.9, "CCSD(T)": 400.8}, {"member": "Sn(OH)", "note": "Sn has a degenerate ground state, whose spin–orbit lowering (about 31 kJ/mol to first order) is treated only roughly, and may be missed in part or wholly. Every method shares that error.", "ωB97M-V": 344.8, "PBE0-D3(BJ)": 337.9, "r²SCAN-D4": 345.9, "ωB97M(2)": 350.2, "CCSD(T)": 342.0}], "agreement": {"margin": 4.0, "all methods": {"on_each_member's_sign": {"agree": 4, "disagree": 0}, "on_each_pair's_order": {"agree": 6, "disagree": 0}}, "PBE0-D3(BJ) against ωB97M-V": {"on_each_member's_sign": {"agree": 4, "disagree": 0}, "on_each_pair's_order": {"agree": 6, "disagree": 0}, "mean_difference": -7.38, "mean_absolute_difference_as_percent_of_the_mean_size": 2.5, "mean_absolute_difference_in_changes_between_members_as_percent_of_their_mean_size": 7.1}, "r²SCAN-D4 against ωB97M-V": {"on_each_member's_sign": {"agree": 4, "disagree": 0}, "on_each_pair's_order": {"agree": 6, "disagree": 0}, "mean_difference": -2.15, "mean_absolute_difference_as_percent_of_the_mean_size": 2.6, "mean_absolute_difference_in_changes_between_members_as_percent_of_their_mean_size": 13.2}, "ωB97M(2) against ωB97M-V": {"on_each_member's_sign": {"agree": 4, "disagree": 0}, "on_each_pair's_order": {"agree": 6, "disagree": 0}, "mean_difference": 5.12, "mean_absolute_difference_as_percent_of_the_mean_size": 1.7, "mean_absolute_difference_in_changes_between_members_as_percent_of_their_mean_size": 4.1}, "CCSD(T) against ωB97M-V": {"on_each_member's_sign": {"agree": 4, "disagree": 0}, "on_each_pair's_order": {"agree": 6, "disagree": 0}, "mean_difference": -0.425, "mean_absolute_difference_as_percent_of_the_mean_size": 1.7, "mean_absolute_difference_in_changes_between_members_as_percent_of_their_mean_size": 8.4}}}, {"quantity": "the length of the bond that breaks, in Å", "methods_and_checks": ["Relaxed in PBE0-D3(BJ), in the DFT code. On 33 measured gas-phase bond lengths, PBE0-D3(BJ) is off by a mean of 0.009 Å (0.5%), and passes the marks that were set beforehand."], "members": [{"member": "Sn(OH)4", "PBE0-D3(BJ)": 1.945}, {"member": "Sn(OH)3", "PBE0-D3(BJ)": 1.972}, {"member": "Sn(OH)2", "PBE0-D3(BJ)": 1.989}, {"member": "Sn(OH)", "PBE0-D3(BJ)": 1.985}]}]}